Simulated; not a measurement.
{"formula": "Y2O2Se", "space_group": "P-3m1", "property": "spin–orbit splittings at the band edges", "method": {"name": "r²SCAN with spin–orbit coupling", "program": "dft", "known_error": "In our tests on 11 semiconductors with no atom heavier than tellurium, r²SCAN's split-off energies were typically 5% under the measured ones (in Carrier and Wei, arXiv:cond-mat/0403409), while its gaps are usually too narrow, and its spin splittings have had only one test against measurement (Sakano et al., arXiv:1205.3005)."}, "notes": ["The bands, and so the gap, were made self-consistent with spin–orbit coupling, with no atom moved.", "The crystal has an inversion, which with time reversal keeps every level twofold, so no band's spins are split.", "The remaining notes are on the crystal's structure and ground state.", "The gap in r²SCAN is typically 20 to 30% too narrow, by our tests."], "caution": "The crystal's structure or ground state is in some doubt; see the notes after the results.", "structure": {"cell": {"a": 3.833, "c": 6.804}, "sites": [["Y", "2d", "1/3", "2/3", 0.2912], ["O", "2d", "1/3", "2/3", 0.6254], ["Se", "1a", 0, 0, 0]], "relaxed_in": "r²SCAN", "starting_structure": "a calculated one from the Materials Project"}, "values": {"r²SCAN_gap_without_the_coupling_eV": 2.56, "r²SCAN_gap_with_the_coupling_eV": 2.43, "valence_top_at": "A", "conduction_bottom_at": "K", "valence_spin_splitting_meV": 0, "valence_spin_splitting_coefficient_α_eV_Å": 0, "conduction_spin_splitting_meV": 0, "conduction_spin_splitting_coefficient_α_eV_Å": 0}, "ground_state": {"method": "r²SCAN", "program": "dft", "energy_above_hull_meV_per_atom": 0, "magnetic_order": "none"}, "notes_on_the_results": {"notes": ["Without the coupling, neither edge is a threefold level that lies clear of the other bands, so no split-off energy is given.", "The remaining notes are on the crystal's structure and ground state.", "Learned potentials relaxed some other structures of this formula and put them higher, and DFT didn't calculate them, so one may still be lower."]}, "run_times": {"this_property": ["r²SCAN+SOC single point with band energies (5 atoms, 144 k-points, with a search for the band edges over many further k-points): 5 s on 16 vCPUs (AMD EPYC)."]}}